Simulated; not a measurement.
{"formula": "MgZrRuSn", "space_group": "F-43m", "property": "orbital make-up of the electronic states", "method": {"name": "r²SCAN, with Löwdin's projections of the states", "program": "our DFT code", "known_error": "In our tests on 61 crystals, our DFT code and VASP agreed within 0.05 eV on a centre and 1 point on a share nine times in ten, but another choice of orbitals often changes a share by 10 to 60% of itself, and typically moves a centre by 0.1 eV, or by 0.3 for an early metal's d and 0.7 for a metal's p."}, "notes": ["Our DFT code projects the states on free atoms' orbitals, made orthogonal by Löwdin's method, and our own script averages over energy, so counts and shares are approximate.", "A shell's centre is the mean energy of the middle 80% of its filled states, over all its element's atoms, and its marks are the means around their 10% and 90% points. Its count includes its share of the bonds, so a formally empty shell has one too.", "Energies are from the valence-band top, and states are counted down to −12 eV, or −17 for Zr 4d, Sn 5s and Sn 5p. A shell may have gaps between its marks, so its centre is a mean and needn't be a level. Weight in a distant band can pull a mark far out, and the centre too.", "The shares of the highest filled and the lowest empty state are means over any states that are degenerate with them. Those within 0.3 eV can differ, since a flatter band nearby can outweigh that state.", "The rest of the states lies in shells that aren't named, such as most elements' outer s, or in no orbital, as between the atoms. At the lowest empty state it is so large that the named shells are a poor description. Most metals' empty p shells aren't projected on, so their neighbours' counts and shares take in part of that weight.", "These states are calculated without spin–orbit coupling, which would split Sn 5p.", "The remaining notes are on the crystal's structure and ground state.", "In an intermetallic compound, boride, carbide or silicide of a transition metal, the gap in r²SCAN can be too wide as well as too narrow."], "structure": {"cell": {"a": 6.58}, "sites": [["Mg", "4a", 0, 0, 0], ["Zr", "4c", 0.25, 0.25, 0.25], ["Ru", "4b", 0.5, 0.5, 0.5], ["Sn", "4d", 0.75, 0.75, 0.75]], "relaxed_in": "r²SCAN", "starting_structure": "a calculated one from the Open Quantum Materials Database"}, "values": {"filled_shells": {"Zr 4d": {"electrons_per_atom": 3.4, "centre_eV": -1.89, "lower_mark_eV": -4.9, "upper_mark_eV": -0.5}, "Ru 4d": {"electrons_per_atom": 7.6, "centre_eV": -1.9, "lower_mark_eV": -3.8, "upper_mark_eV": -0.8}, "Sn 5s": {"electrons_per_atom": 1.3, "centre_eV": -8.4, "lower_mark_eV": -9.2, "upper_mark_eV": -5.3}, "Sn 5p": {"electrons_per_atom": 3.3, "centre_eV": -3.34, "lower_mark_eV": -5.2, "upper_mark_eV": -0.8}}, "shares_within_0.3_eV_of_the_valence_band_top_percent": {"Ru 4d": 45, "Zr 4d": 29, "Sn 5p": 16, "the rest": 9}, "shares_within_0.3_eV_of_the_conduction_band_bottom_percent": {"Ru 4d": 41, "Zr 4d": 29, "Sn 5p": 7, "Sn 5s": 4, "the rest": 20}, "shares_of_the_highest_filled_state_percent": {"Ru 4d": 50, "Zr 4d": 24, "Sn 5p": 15, "the rest": 10}, "shares_of_the_lowest_empty_state_percent": {"Zr 4d": 28, "Sn 5s": 13, "Sn 5p": 3, "Ru 4d": 1, "the rest": 54}}, "ground_state": {"method": "r²SCAN", "program": "our DFT code", "energy_above_hull_meV_per_atom": 111, "magnetic_order": "none"}, "run_times": {"this_property": ["Our DFT code, r²SCAN single point with density of states (4 atoms, 7×7×7 k-mesh, 15×15×15 k-mesh for the density of states): 14 s on 4 vCPUs (AMD EPYC)."]}}